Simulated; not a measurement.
{"formula": "ZnAu2F8", "space_group": "P2_1/c", "property": "vacancy", "of": {"defect": "Zn vacancy", "charge": 0}, "method": {"name": "r²SCAN supercell, relaxed in a fixed cell", "program": "dft", "known_error": "In 25 pure metals the vacancy's energy was 0.3 eV from the measured one on average and up to 1.1 eV off, and five vacancies other than O's in compounds with a gap were 0.2 to 1.1 eV too low; no alloy or metallic compound was checked, and of magnetic compounds only two oxides, whose O vacancies were 0.3 and 0.9 eV too high."}, "notes": ["It is in a supercell of 88 atoms that repeats every 11.0 Å.", "In the compound the chemical potential of Zn is at most its element's, and wherever it is lower, the vacancy costs less by as much.", "Only the neutral defect was calculated, though in a crystal with a gap a charged one may cost less.", "The values leave out spin–orbit coupling.", "The remaining notes are on the crystal's structure and ground state.", "In our tests on compounds of Rh, Ir, Pd, Pt or Au with oxygen or a halogen, the gap in r²SCAN was typically 30 to 50% narrower than HSE06's, which may itself be too wide."], "caution": "Some of these results are doubtful; see the notes after them.", "values": {"formation_energy_with_its_atom_put_in_its_element_eV": 8.29, "the_same_with_no_atom_moved_eV": 8.75, "element_as": "hcp Zn (space group P6_3/mmc)", "change_of_net_moment_muB": 2.0}, "structure": {"cell": {"a": 5.517, "b": 5.509, "c": 10.777, "beta": 109.73}, "sites": [["Zn", "2a", 0, 0, 0], ["Au", "4e", 0.3673, 0.2057, 0.3367], ["F", "4e", 0.0674, 0.1004, 0.1914], ["F", "4e", 0.1657, 0.2052, 0.4561], ["F", "4e", 0.329, 0.6902, 0.5199], ["F", "4e", 0.4357, 0.7006, 0.2783]], "relaxed_in": "r²SCAN", "starting_structure": "a measured one from the Crystallography Open Database"}, "ground_state": {"method": "r²SCAN", "program": "dft", "energy_above_hull_meV_per_atom": 0, "magnetic_order": "none"}, "notes_on_the_results": {"notes": ["Relaxing moves the nearest atoms: 6 F by 0.12 to 0.23 Å outwards.", "The crystal's gap in r²SCAN is 2.31 eV, and the vacancy leaves 2.0 empty states about 0.1 eV above the valence band. Its filled levels lie up to about 0.1 eV above the valence band.", "Many real oxides, nitrides and halides trap a hole on one or two anions beside a cation's vacancy, and a functional without exact exchange tends to spread it. So such a vacancy's empty levels may lie much deeper in the gap, and nothing here shows that it is a shallow acceptor.", "A learned potential (PET-OMat) gave DFT its first guess, and found no other low minimum by pushing the atoms around this vacancy. Four further starting structures for DFT had a new bond between two of the vacancy's anions. Those gave no clearly lower form.", "The remaining notes are on the crystal's structure and ground state.", "Learned potentials relaxed some other structures of this formula and put them higher, and DFT didn't calculate them, so one may still be lower."]}, "run_times": {"this_property": ["The learned potential PET-OMat, relaxations of a supercell with a vacancy (87 atoms, 1 defect position): 64 s on 16 vCPUs (Intel Xeon).", "r²SCAN relaxation in a fixed cell, 11 runs (6 k-points): from 24 s (88 atoms, 4 steps) to 75 s (87 atoms, spin-polarised, 4 steps) on 16 vCPUs, summing to 9.9 min.", "r²SCAN single point, 22 runs (87 atoms, spin-polarised): from 29 s (6 k-points) to 75 s (18 k-points) on 16 vCPUs, summing to 17 min.", "r²SCAN single point, 2 runs (22 atoms): 12 s (24 k-points) and 21 s (72 k-points) on 4 vCPUs (AMD EPYC).", "Together these used 7.6 vCPU-hours.", "Its runs, timed or not, include those on the perfect crystal, but not any shared ones behind its element's energy."]}}